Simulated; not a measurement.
{"formula": "MnHfSb2O8", "space_group": "Cmmm", "property": "lattice thermal conductivity", "of": {"temperature_K": 600}, "method": {"name": "the phonons' Boltzmann equation with three-phonon, four-phonon and isotope scattering but none by spins, and wave-like tunnelling between branches, on forces from r²SCAN+U", "program": "The DFT code, phono3py 4.13 and FourPhonon 1.3, with our own scripts for the force constants", "known_error": "In our test of r²SCAN near 300 K on 44 crystals that are bonded in three dimensions, it lay typically 13% above single crystals' measured values and 50% above polycrystals', and one in ten was off by a factor of 2. None of those was a metal or a magnet, or held hydrogen."}, "notes": ["The crystal is taken as perfectly ordered, and any mixing of its elements on one kind of site, as in a solid solution, would usually lower the conductivity, and greatly if their masses differ widely.", "The conductivity is a mean over directions, for the perfect lattice as it is at 0 K, whether or not that survives to this temperature.", "The force constants were fitted to the forces in 58 randomly displaced supercells, with Born charges found by perturbation theory with PBEsol+U, on the crystal as relaxed in that, with a U of 3.9 eV on Mn.", "The strongest bonds set the cubic forces' share, which says little of a loosely held atom.", "The carriers' medians are weighted by the heat that each mode carries, and that of the free path needn't be the product of the other two. These medians follow whichever modes still carry the heat, so more scattering can raise them.", "Branches are counted from the lowest at each wavevector.", "The phonons' mesh has 686 wavevectors, and a listed mode's share of the heat is that of all its equivalent wavevectors together. The modes nearest Γ also stand for the longer waves that the mesh misses, so their shares, and those of the lowest frequencies, depend on the mesh.", "Tunnelling between branches is in the conductivity, and is left out of the shares of the heat and of the medians.", "An element's sites are numbered in the order in which the structure lists them.", "The heat capacity and the diffusivity too are the vibrations' alone.", "Wavevectors q are in the reciprocal axes of the conventional cell.", "The values leave out spin–orbit coupling.", "The remaining notes are on the crystal's structure and ground state.", "In our tests on oxides of divalent Mn or Ni, the gap in r²SCAN with a U was mostly too narrow, by up to 1.8 eV.", "r²SCAN+U can choose the wrong magnetic order, or give one to a crystal that really has none."], "values": {"conductivity_W_per_m_K": 9.1, "conductivity_by_axis_W_per_m_K": {"a": 10, "b": 6.7, "c": 10}, "isotopically_pure_conductivity_W_per_m_K": 9.1, "conductivity_in_100_nm_grains_W_per_m_K": 6.3, "conductivity_by_axis_within_one_100_nm_grain_W_per_m_K": {"a": 7.1, "b": 4.8, "c": 7.2}, "frequency_below_which_heat_is_carried_in_100_nm_grains_cm-1": {"50%": 97, "90%": 293}, "percent_of_heat_by_the_lowest_three_branches_in_100_nm_grains": 59, "lattice_thermal_diffusivity_mm2_per_s": 2.9, "isochoric_heat_capacity_MJ_per_m3_K": 3.17, "heat_carriers": {"median_free_path_nm": 28, "median_speed_km_per_s": 3.3, "median_lifetime_ps": 8.6, "percent_of_heat_capacity_that_carries_half_the_heat": 1.1}, "frequency_below_which_heat_is_carried_cm-1": {"50%": 78, "90%": 237}, "percent_of_heat_by_frequency_cm-1": {"0 to 50": 22, "50 to 100": 44, "100 to 150": 13, "150 to 200": 8, "200 to 250": 4, "250 to 300": 3, "300 to 350": 2, "over 350": 4}, "percent_of_heat_by_branch": {"1": 27, "2": 24, "3": 20, "4": 2, "5": 4, "6": 3, "7 to 36": 20}, "modes_that_carry_the_most_heat": [{"branch": 3, "at": "q = (0, 0, 1/7)", "equivalent_wavevectors": 2, "frequency_cm-1": 56, "speed_km_per_s": 7.1, "lifetime_ps": 33, "percent_of_heat": 3.2}, {"branch": 3, "at": "q = (1/7, 1/7, 0)", "equivalent_wavevectors": 4, "frequency_cm-1": 61, "speed_km_per_s": 7.2, "lifetime_ps": 18, "percent_of_heat": 2.8}, {"branch": 3, "at": "q = (1/7, 1/7, 1/7)", "equivalent_wavevectors": 8, "frequency_cm-1": 81, "speed_km_per_s": 6.4, "lifetime_ps": 9.4, "percent_of_heat": 2.1}, {"branch": 2, "at": "q = (0, 1/7, 0)", "equivalent_wavevectors": 2, "frequency_cm-1": 22, "speed_km_per_s": 3.1, "lifetime_ps": 130, "percent_of_heat": 2.1}, {"branch": 3, "at": "q = (0, 1/7, 1/7)", "equivalent_wavevectors": 4, "frequency_cm-1": 66, "speed_km_per_s": 6.3, "lifetime_ps": 17, "percent_of_heat": 2.1}, {"branch": 3, "at": "q = (1/7, 0, 0)", "equivalent_wavevectors": 2, "frequency_cm-1": 58, "speed_km_per_s": 7.9, "lifetime_ps": 18, "percent_of_heat": 2.0}, {"branch": 1, "at": "q = (0, 1/7, 1/7)", "equivalent_wavevectors": 4, "frequency_cm-1": 34, "speed_km_per_s": 3.6, "lifetime_ps": 46, "percent_of_heat": 1.8}, {"branch": 2, "at": "q = (1/7, 0, 1/7)", "equivalent_wavevectors": 4, "frequency_cm-1": 45, "speed_km_per_s": 4.1, "lifetime_ps": 34, "percent_of_heat": 1.8}], "heat_capacity_weighted_anharmonic_linewidth_percent_of_frequency": 2.6, "cubic_forces_at_classical_thermal_displacements_percent_of_harmonic": 19, "four_phonon_percent_of_heat_carrying_phonons_scattering": 8, "tunnelling_percent_of_conductivity": 6}, "structure": {"cell": {"a": 6.668, "b": 6.902, "c": 6.286}, "sites": [["Mn", "2a", 0, 0, 0], ["Hf", "2d", 0, 0, 0.5], ["Sb", "4l", 0, 0.5, 0.2463], ["O", "4i", 0, 0.3145, 0], ["O", "4j", 0, 0.3108, 0.5], ["O", "8o", 0.2084, 0, 0.261]], "relaxed_in": "r²SCAN+U (U = 1.7 eV on Mn)", "starting_structure": "a calculated one from the Alexandria database"}, "ground_state": {"method": "r²SCAN+U", "program": "dft", "energy_above_hull_meV_per_atom": 29, "magnetic_order": "antiferromagnetic"}, "notes_on_the_results": {"notes": ["The forces are those of the antiferromagnetic state that was calculated, at 0 K. Its spins then have less symmetry than the crystal, so the fit averages the force constants over their domains, and misses the harmonic forces by 1.1%. Heat that the spins carry is left out, and so is their scattering of phonons. That scattering would lower the lattice's part, above all where the spins are disordered. In our test at 300 K, MnF₂, MnO and MnTe, and NiO and Fe₂O₃ with a U, came out at 0.7 to 1.4 times their measured conductivities, but Cr₂O₃ at 3.4 times.", "The conductivity would be 9% higher without four-phonon scattering, and 1% higher in the relaxation-time approximation.", "Our own correction for the longest sound waves, which phono3py's mesh samples poorly, gives 12% of the conductivity.", "The grains' walls are taken to scatter every phonon. The conductivity in grains includes 0.54 W/(m K) of tunnelling, which was calculated again with the walls' scattering added to the modes' widths. The values by axis within one grain include tunnelling.", "Tunnelling isn't calculated again for the mean values without four-phonon scattering and with one isotope of each element, but is held at 0.53 W/(m K).", "By the fitted force constants, the lowest optical mode at Γ is 123 cm⁻¹, with 100% of its kinetic energy on O (56% on O3 and 22% on O2); and the lowest mode of the waves that double the cell, at q = (0, 0, 1/2), is 67 cm⁻¹, moving the atoms mostly along b, with 57% of its kinetic energy on Hf, 32% on Sb and 11% on O. A mode can be low because its atoms are heavy, so these shares needn't show which atom is held most loosely.", "A separate calculation of its harmonic spectrum, by frozen waves, found no imaginary mode at its own wavevectors."]}, "run_times": {"this_property": ["Drawing of randomly displaced supercells: 3 s on 4 vCPUs (AMD EPYC).", "r²SCAN+U single point, 62 runs (spin-polarised): from 16 s (72 atoms, 2×2×2 k-mesh) to 2.2 min (120 atoms, 12 k-points) on 16 vCPUs (AMD EPYC), summing to 53 min.", "PBEsol+U single point (24 atoms, 32 k-points, spin-polarised): 20 s on 4 vCPUs (AMD EPYC).", "PBEsol+U single point (24 atoms, 128 k-points, spin-polarised): 18 s on 16 vCPUs (AMD EPYC).", "PBEsol+U relaxation (24 atoms, 72 k-points, spin-polarised, 6 steps): 22 s on 16 vCPUs (AMD EPYC).", "PBEsol+U single point with band energies, 2 runs (24 atoms, 128 k-points, spin-polarised): 20 s (bands at 20 k-points) and 36 s (bands at 132 k-points) on 16 vCPUs (AMD EPYC).", "PBEsol+U DFPT permittivity and Born charges with their ground state (24 atoms, 80 k-points, further k-points of its own for the field's response, spin-polarised): 3.5 min on 16 vCPUs (AMD EPYC).", "phono3py and FourPhonon, phonon Boltzmann transport with three-phonon scattering and randomly sampled four-phonon processes, after a fit of force constants to given forces (12 atoms, 686 three-phonon q-points): 3.6 min on 16 vCPUs (Intel Xeon).", "Together these used 17 vCPU-hours."]}}